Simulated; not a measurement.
{"formula": "CsHgBr3", "space_group": "P3_121", "property": "piezoelectric response", "method": {"name": "r²SCAN+rVV10, from the Berry phases and stresses of strained cells, the Born charges and the vibrations at Γ, at 0 K, with the response to a field in r²SCAN", "program": "dft", "known_error": "In our tests of r²SCAN on three crystals like wurtzite, d₃₃ was 2 to 20% from the measured one, and a soft crystal's coefficients, or those whose electrons' and atoms' parts largely cancel, can be much further off."}, "notes": ["The coefficients are the independent ones of one domain, in Voigt's notation, with x along a and y in the plane of a and b. e is for a held strain, and d for a free crystal. Both change sign in the inverted crystal.", "The values leave out spin–orbit coupling.", "The remaining notes are on the crystal's structure and ground state.", "The gap of a halide in r²SCAN+rVV10 is typically 25 to 35% too narrow, by our tests."], "caution": "Some of these results are doubtful; see the notes after them.", "values": {"largest_longitudinal_e_C_per_m2": 0.09, "largest_longitudinal_d_pC_per_N": 8.9, "largest_shear_d_pC_per_N": 19.2, "size_of_hydrostatic_d_pC_per_N": 0.0, "largest_longitudinal_g_mV_m_per_N": 76.1, "largest_thickness_coupling_k2_percent": 0.3, "largest_shear_thickness_coupling_k2_percent": 1.2, "largest_clamped_film_e31f_C_per_m2": 0.13, "largest_harvesting_figure_GPa": 0.14, "e_C_per_m2": {"e11": -0.09, "e14": -0.01}, "d_pC_per_N": {"d11": -8.9, "d14": 10.2}, "elastic_constants_GPa": {"C11": 22.2, "C12": 10.1, "C13": 11.2, "C33": 32.1, "C44": 2.9, "C14": 2.0}}, "structure": {"cell": {"a": 8, "c": 9.722}, "sites": [["Cs", "3a", 0.3018, 0, "1/3"], ["Hg", "3b", 0.3299, 0, "5/6"], ["Br", "3a", 0.7902, 0, "1/3"], ["Br", "6c", 0.2429, 0.7341, 0.0092]], "relaxed_in": "r²SCAN+rVV10", "starting_structure": "a calculated one from the Materials Cloud three-dimensional crystals database, as copied in the data set Massive Atomic Diversity"}, "ground_state": {"method": "r²SCAN+rVV10", "program": "dft", "energy_above_hull_meV_per_atom": 0, "magnetic_order": "none"}, "notes_on_the_results": {"notes": ["The longitudinal e is largest in size along a, at −0.09 C/m². Of that, +0.03 comes from the electrons with the atoms held, and −0.12 from the atoms' shifts, to which the vibration at 48 cm⁻¹ (41% Br, 31% Hg and 28% Cs, by kinetic energy) gives −0.12.", "A plate's most nearly longitudinal thickness vibration has a coupling k² of up to 0.3%, with the plate's normal along a. Along it, the static permittivity with the cell held is 13.1, and the stiffness against stretching is 22 GPa. A shear thickness vibration's k² is up to 1.2%, with the normal along (x, y, z) = (0.00, −0.98, 0.20). Its motion is along (x, y, z) = (1.00, 0.00, 0.00), with an e of 0.08 C/m² in size and a stiffness at zero field of 5.2 GPa. The static permittivity along that normal is 13.1.", "In a film that its substrate holds in the plane, the transverse coefficient e₃₁,f, which is the charge on its faces for a stretch in the plane, is up to 0.13 C/m² in size, with the film's normal along a. With that normal, e₃₁,f is +0.13 C/m² for a stretch along (x, y, z) = (0.00, 1.00, 0.02), against +0.04 for one across that. Of the +0.13, −0.04 comes from the electrons with the atoms held, and +0.17 from the atoms' shifts, to which the vibration at 48 cm⁻¹ (41% Br, 31% Hg and 28% Cs, by kinetic energy) gives +0.18. The harvesting figure e₃₁,f²/ε is up to 0.14 GPa, with the normal along a, where the film's relative permittivity is 13.1.", "In size, the largest longitudinal d is 8.9 pC/N, along a. The largest voltage coefficient g of a plate with electrodes on its faces, which is d over the free crystal's permittivity, both along its normal, is 76.1 mV m/N, along a. The largest shear coefficient of any cut is 19.2 pC/N in size, with the field along (x, y, z) = (0.00, −0.97, 0.26), and the shear in a plane that contains the field. The crystal isn't polar, so an equal pressure on all sides gives no polarisation.", "No total e here reaches 0.1 C/m², and two programs' values can differ by 0.02 C/m², so e and the figures that follow from it are rough."]}, "run_times": {"this_property": ["r²SCAN+rVV10 finite-difference Γ-point phonons with their ground state (15 atoms, 36 k-points): 93 s on 16 vCPUs (AMD EPYC).", "r²SCAN DFPT permittivity and Born charges with their ground state (15 atoms, 36 k-points, further k-points of its own for the field's response): 31 s on 16 vCPUs (AMD EPYC).", "r²SCAN+rVV10 single point with Berry-phase polarisation, 5 runs (15 atoms, 100 k-points): 11 to 20 s each on 16 vCPUs (AMD EPYC), summing to 86 s.", "Together these used 56 vCPU-minutes."]}}